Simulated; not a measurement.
{"title": "Selective deposition: binding and first reactions of Hhfac [hexafluoroacetylacetone (enol)] on bare Mo(110)", "notation": "A star marks what is bound to the surface. hfac is hexafluoroacetylacetonato.", "series": [{"series": "Selective deposition: Hhfac [hexafluoroacetylacetone (enol)] on each surface", "what_changes": "the surface"}, {"series": "Selective deposition: each inhibitor on bare Mo(110)", "what_changes": "the inhibitor"}], "method": {"slab": "The slab was cut from the bulk crystal, with 4 atomic layers. The lowest 2 are held at the bulk's places. For this record DFT relaxed all but the 32 held atoms of the slab's 64 (Mo₆₄), in a periodic cell of 10.89 by 10.89 Å at 109° (1.12 nm²) that is 27.5 Å high.", "dft": "Plane-wave PAW DFT, with a cutoff of 570 eV (around which the plane waves fade out), a 3×3 mesh of k-points centred on Γ, Gaussian smearing of 0.2 eV and a dipole correction. Each gas is one molecule in a box, at the same cutoff. Structures were converged on r²SCAN+rVV10's own forces, to 0.03 eV/Å unless a doubt says otherwise, by our optimiser, in which a learned potential only chooses the next point. Each energy is then a single point with a search for lower electronic states, magnetic ones included. The values in optB88-vdW, rev-vdW-DF2 and RPBE are such single points on r²SCAN+rVV10's structures, and not those methods' own minima or saddles. RPBE has no dispersion term, so can put a state that dispersion binds, as it does a large adsorbed molecule, far too high.", "search_for_poses": "Poses of the whole molecule were proposed by the learned potential PET-MAD-S 1.6.0 and another learned potential, from 240 starts and by brief heating. DFT relaxed 6 of the lowest. The bound state is the lowest that stayed whole, of those and of the reactions' own starts, and a lower one may exist.", "search_for_reactions": "The sorts of reaction were chosen by rule, from the molecule's groups and the face's sites. Each was searched with the potential PET-MAD (PET-MAD-S 1.6, learned from r²SCAN without spin), with D3(BJ) added, from many docked starts at a few sites of each kind and from the lowest poses, by climbing from half-made bonds and by driving them. DFT followed the likeliest paths of the likeliest sorts, going by their tops and by how firmly their products are held. A product is its own path's, and a lower one may lie at another site. A saddle has a negative curvature in DFT, and was followed down on both sides. No barrier was searched for between the gas, the bound state and a path's own start. A lower path, or another reaction altogether, may exist.", "warnings": "The optimiser's points go through the program's interface for dynamics, which can warn of a trajectory's energy whenever the search jumps to an unrelated structure. A real change of electronic state at a given structure shows against its single point, and is then listed as a doubt.", "states": "All of these are r²SCAN+rVV10's, unless a key names another method. An atom's number is its place in the cell, and a bonded neighbour is any atom within about 1.3 times the sum of the covalent radii, which at a saddle can be a mere contact. Energies count from the surface before the step, with any arriving gas far away. An imaginary wavenumber is from DFT's curvature along a direction that the optimiser's model gave, so its size is a lower limit. Where a molecule has no bound empty level, its LUMO is a state of its box. A d band's centre is taken from 10 eV below the Fermi level to 5 eV above. The dipole is the whole cell's, and is positive where its positive end is on top. Lists of vibrations hold the other atoms still, and so can give a smaller imaginary one. Positions are those of the molecule and the atoms that hold it, with the vacuum along +z."}, "known_errors": ["This method's transition states missed our check against measurements: r²SCAN+rVV10 put 18 of 19, mostly of small molecules on silicon and metals, lower against the gas than experiments do, and was off by 0.38 eV on average (76% of their mean size, or 3.7 decades in a rate at 250 °C), and rev-vdW-DF2 by 0.30 eV (59%). A second check judged r²SCAN+rVV10's mean errors by pass marks that we fixed beforehand. Its measurements are mostly of small molecules, and its desorptions mostly of weakly bound ones, near 200 K. The 55 free-energy barriers to desorption from metals were 22% off, mostly too high, which passes, but is no better than guessing one value for all (rev-vdW-DF2 was 30% off, mostly too low, and misses). Without Au and Ag r²SCAN+rVV10's error is 32%, which would miss. The 31 on bare oxides and graphite were 18% off, which passes (rev-vdW-DF2 was 29% off, and misses). The 20 prefactors of desorption were 1.5 decades off, mostly too high, which only just passes, but is no better than guessing one value for all. The 16 free-energy barriers to a first reaction on metals were 26% off, mostly too low, which misses (rev-vdW-DF2 was 26% off, mostly too low, and misses). The 14 free-energy barriers to a layer's decomposition on metals were 51% off, mostly too high, which misses, and is no better than guessing one value for all (rev-vdW-DF2 was 50% off, and misses). The worst was four times too high, in a perfect layer that left its fragments no free site, and 3 more layers gave no value. The 10 chances that a precursor reacts at a collision were 4.2 decades off, too high in 8, which misses, and is no better than guessing one value for all (rev-vdW-DF2 was 4.0 decades off, too high in 8, and misses). About half of those references are our estimates from the dose that saturates a face, whereas the calculation is for its best site. The 12 chances that H₂ or CH₄ reacts at a collision with a metal were 1.6 decades off, too high in 12, which passes (rev-vdW-DF2 was 1.0 decades off, too high in 10, and passes). The 43 full layers' densities were 27% off, which misses. On metals the outcome was right for 42 of 43 molecules that react on heating, and 18 of 27 that leave whole, which misses. Another 5 of its slowest cases hadn't ended. No rate was checked for a precursor of Mo, Ru or Hf, on a native oxide, or for any precursor on a layer.", "In r²SCAN+rVV10, 39 bound states moved by 0.02 eV on average (1% of the binding), and by 0.2 eV at most. The tops of 34 fastest reactions moved by 0.11 eV (11% of the barrier): four were lower by 0.1 to 0.5 eV, and three were higher, the worst by 0.8 and 1.2 eV. Once a slower reaction's top fell by 0.5 eV, which made it the fastest. Both searches share their potentials and their rules for sites, so they can miss the same path.", "Outside the rates, energies are electronic ones, extrapolated to no smearing, with no zero-point, thermal or entropy terms and no spin–orbit coupling. They hold for this slab and coverage, and the slab's size wasn't varied for this case.", "The face is one ideal slab, without steps, defects or impurities other than any that its description names, and it carries one such molecule in each cell.", "These are calculated steps on ideal slabs, and no forecast of whether or where a film grows, even where the methods agree. A rule that we built on such steps called 22 of 50 published cases of selective deposition rightly (44%), where always saying “no selectivity” gets 25."], "binding": {"value": {"quantity": "adsorption energy, which is negative where it binds. With its sign turned it's the barrier to desorption, if none lies in the way of adsorption", "eV": {"r²SCAN+rVV10": -3.65, "optB88-vdW": -3.2, "rev-vdW-DF2": -3.14, "RPBE": -1.05}, "agreement": "The slab's 3 methods with dispersion agree on the sign, and span 0.51 eV, or 14% of r²SCAN+rVV10's value. RPBE, without dispersion, has the same sign as r²SCAN+rVV10."}, "relaxed_poses_above_the_lowest_in_r²SCAN+rVV10_eV": "0.00, 0.00, 0.00, 0.06, 0.06, 0.32. These are the relaxations' own energies, before any search for a lower magnetic state.", "held_by": "4 bonds between its C and the face's Mo and 3 bonds between its O and the face's Mo", "shortest_distances_Å": {"its C to the face's Mo": 2.16, "its O to the face's Mo": 2.1}, "its_most_stretched_bond": "O–C, by 14%", "states": {"the surface alone": {"bonded_neighbours_Å": {"Mo50": "10 Mo at 2.65 to 3.15", "Mo62": "10 Mo at 2.65 to 3.14"}, "bader_charges_e": {"Mo50": -0.07, "Mo62": -0.07}, "work_function_eV": 4.74, "d_band_centres_from_the_fermi_level_eV": {"Mo50": -0.34, "Mo62": -0.34}, "dipole_e_Å": 0.08}, "the free molecule": {"bonded_neighbours_Å": {"C66": "O65 1.23, C67 1.43, C74 1.54", "C68": "O69 1.31, C67 1.36, C70 1.52", "F71": "C70 1.34"}, "bader_charges_e": {"C66": 1.0, "C68": 0.7, "F71": -0.67}, "homo_lumo_gap_eV": {"r²SCAN+rVV10": 3.76}}, "the bound molecule": {"bonded_neighbours_Å": {"Mo50": "C66 2.22, C67 2.50, 10 Mo at 2.69 to 3.26", "Mo62": "C68 2.16, C67 2.43, 10 Mo at 2.63 to 3.20", "C66": "O65 1.41, C67 1.47, C74 1.51, Mo50 2.22", "C68": "O69 1.46, C67 1.47, C70 1.50, Mo62 2.16", "F71": "C70 1.33"}, "bader_charges_e": {"Mo50": 0.25, "Mo62": 0.27, "C66": 0.33, "C68": 0.22, "F71": -0.68, "sum over the atoms from the gas": -1.72}, "work_function_eV": 4.62, "dipole_e_Å": 0.13}}, "vibrations": {"method": "r²SCAN+rVV10, harmonic, with imaginary wavenumbers written as negative", "moving_atoms": "C5H2F6O2", "zero_point_energy_less_the_reactants_eV": -0.05, "wavenumbers_per_cm": [3571, 3139, 1388, 1274, 1234, 1217, 1195, 1166, 1137, 1106, 1082, 1032, 983, 939, 886, 788, 759, 746, 690, 680, 621, 581, 580, 562, 528, 499, 478, 438, 402, 370, 340, 338, 306, 263, 230, 218, 189, 138, 133, 85, 72, 61, 58, 53, 47]}, "positions_Å": "Mo49 3.64 5.06 12.65; Mo50 2.70 7.74 12.66; Mo61 0.89 5.03 12.70; Mo62 -0.02 7.79 12.64; O65 2.36 5.39 14.29; C66 2.49 6.74 14.63; C67 1.26 7.54 14.69; C68 -0.12 7.04 14.67; O69 -0.31 5.60 14.59; C70 -1.09 7.59 15.67; F71 -0.89 8.88 15.92; F72 -1.05 6.93 16.84; F73 -2.39 7.46 15.23; C74 3.40 6.90 15.82; F75 2.86 6.33 16.93; F76 4.60 6.30 15.65; F77 3.62 8.19 16.12; H78 1.37 8.46 15.25; H79 0.02 5.14 15.39"}, "reactions": [{"sort": "scission of one of its C–H bonds", "equation": "Hhfac → C₅HF₆O₂* + H*, by C–H scission", "reacting_bonds": {"where_the_path's_search_began": "at a C bonded to two C and one H, over one Mo atom", "bonds_to_break": ["C67–H78"], "pairs_that_the_search_drew_together": ["H78–Mo52", "C67–Mo52"]}, "outcome": "One saddle was found on the path. The product has a lower form, which a learned potential found and DFT relaxed, and the way to it wasn't calculated. The reaction energy is that form's.", "values": [{"quantity": "barrier, from the bound molecule to the highest saddle", "eV": {"r²SCAN+rVV10": 0.71, "optB88-vdW": 0.71, "rev-vdW-DF2": 0.63, "RPBE": 0.54}, "agreement": "The slab's 3 methods with dispersion span 0.08 eV, or 11% of r²SCAN+rVV10's value."}, {"quantity": "energy of the highest saddle, from the reactants apart", "eV": {"r²SCAN+rVV10": -2.94, "optB88-vdW": -2.49, "rev-vdW-DF2": -2.51, "RPBE": -0.52}, "agreement": "The slab's 3 methods with dispersion agree on the sign, and span 0.45 eV, or 15% of r²SCAN+rVV10's value. RPBE, without dispersion, has the same sign as r²SCAN+rVV10."}, {"quantity": "reaction energy with all the products on the surface, from the reactants apart", "eV": {"r²SCAN+rVV10": -3.9, "optB88-vdW": -3.42, "rev-vdW-DF2": -3.41, "RPBE": -1.41}, "agreement": "The slab's 3 methods with dispersion agree on the sign, and span 0.49 eV, or 13% of r²SCAN+rVV10's value. RPBE, without dispersion, has the same sign as r²SCAN+rVV10."}], "states": [{"state": "the path's start", "is": "a minimum", "energy_eV": -3.4, "lengths_Å": {"C67–H78": 1.09, "H78–Mo52": 2.89, "C67–Mo52": 2.32}, "bonded_neighbours_Å": {"Mo52": "C68 2.27, C67 2.32, 10 Mo at 2.71 to 3.17", "C67": "H78 1.09, C68 1.45, C66 1.48, Mo52 2.32", "H78": "C67 1.09"}, "bader_charges_e": {"Mo52": 0.25, "C67": -0.19, "H78": 0.06, "sum over the atoms from the gas": -1.7}, "work_function_eV": 4.63, "dipole_e_Å": 0.13, "other_bonds_since_the_reactants": "Mo49–O69, Mo52–C68, Mo59–O65, Mo63–O65, Mo64–O65 and Mo64–C66 formed"}, {"state": "the saddle", "is": "a saddle", "energy_eV": -2.94, "lengths_Å": {"C67–H78": 1.42, "H78–Mo52": 1.94, "C67–Mo52": 2.15}, "imaginary_wavenumber_per_cm": 966, "bonded_neighbours_Å": {"Mo52": "H78 1.94, C67 2.15, C68 2.22, 10 Mo at 2.71 to 3.25", "C67": "C66 1.43, C68 1.45, Mo52 2.15, Mo64 2.25", "H78": "Mo52 1.94"}, "bader_charges_e": {"Mo52": 0.4, "C67": -0.45, "H78": -0.14, "sum over the atoms from the gas": -1.88}, "work_function_eV": 5.0, "dipole_e_Å": -0.1, "other_bonds_since_the_reactants": "Mo49–O69, Mo52–C68, Mo59–O65, Mo63–O65, Mo64–C66 and Mo64–C67 formed"}, {"state": "the path's end", "is": "a minimum", "energy_eV": -3.48, "lengths_Å": {"C67–H78": 2.27, "H78–Mo52": 2.03, "C67–Mo52": 2.15}, "bonded_neighbours_Å": {"Mo52": "H78 2.03, C67 2.15, C68 2.23, 10 Mo at 2.70 to 3.24", "C67": "C66 1.41, C68 1.43, Mo64 2.14, Mo52 2.15", "H78": "Mo51 1.84, Mo52 2.03, Mo63 2.07"}, "bader_charges_e": {"Mo52": 0.51, "C67": -0.49, "H78": -0.42, "sum over the atoms from the gas": -2.21}, "work_function_eV": 5.05, "dipole_e_Å": -0.13, "other_bonds_since_the_reactants": "Mo49–O69, Mo51–H78, Mo52–C68, Mo59–O65, Mo63–O65, Mo63–H78, Mo64–C66 and Mo64–C67 formed"}, {"state": "the settled product", "bonded_neighbours_Å": {"Mo52": "C67 2.14, C68 2.18, 10 Mo at 2.66 to 3.18", "C67": "C66 1.42, C68 1.44, Mo52 2.14, Mo64 2.20", "H78": "Mo51 1.93, Mo50 2.02, Mo55 2.05"}, "bader_charges_e": {"Mo52": 0.4, "C67": -0.55, "H78": -0.5}, "work_function_eV": 5.06, "dipole_e_Å": -0.15}], "vibrations_at_its_top": {"method": "r²SCAN+rVV10, harmonic, with imaginary wavenumbers written as negative", "moving_atoms": "C5H2F6O2", "zero_point_energy_less_the_reactants_eV": -0.22, "wavenumbers_per_cm": [3654, 1399, 1330, 1276, 1237, 1217, 1155, 1130, 1114, 1101, 1090, 1028, 990, 914, 818, 753, 717, 687, 667, 636, 592, 568, 542, 517, 504, 491, 479, 439, 401, 354, 320, 296, 248, 222, 202, 188, 159, 132, 83, 65, 58, 50, 44, 41, -965]}, "positions_Å": {"the saddle": "Mo49 3.62 5.18 12.64; Mo52 4.55 2.54 12.76; Mo59 0.01 0.05 12.67; Mo63 2.76 -0.16 12.59; Mo64 1.72 2.71 12.61; O65 1.56 0.40 14.23; C66 1.82 1.72 14.62; C67 3.11 2.26 14.32; C68 4.01 3.30 14.77; O69 3.57 4.68 14.81; C70 4.86 3.08 16.00; F71 5.27 1.80 16.09; F72 4.17 3.36 17.13; F73 5.95 3.87 16.00; C74 1.08 2.12 15.87; F75 1.30 3.42 16.16; F76 -0.25 1.96 15.73; F77 1.45 1.40 16.93; H78 3.93 1.16 13.95; H79 2.74 4.75 15.31", "the settled product": "Mo49 3.62 5.18 12.67; Mo50 6.38 -2.60 12.61; Mo51 5.44 -0.01 12.60; Mo52 4.54 2.50 12.70; Mo55 8.20 -0.03 12.61; Mo59 0.00 0.04 12.67; Mo63 2.77 -0.13 12.62; Mo64 1.70 2.72 12.59; O65 1.51 0.33 14.24; C66 1.82 1.64 14.59; C67 3.07 2.18 14.22; C68 4.03 3.14 14.72; O69 3.69 4.55 14.81; C70 4.85 2.81 15.94; F71 5.15 1.50 15.99; F72 4.19 3.11 17.08; F73 6.01 3.50 15.97; C74 1.09 2.08 15.84; F75 1.35 3.38 16.12; F76 -0.24 1.95 15.72; F77 1.46 1.37 16.91; H78 6.72 -0.93 13.71; H79 2.89 4.66 15.34"}}, {"sort": "scission of its O–H bond", "equation": "Hhfac → hfac* + H*, by O–H scission", "reacting_bonds": {"where_the_path's_search_began": "with the molecule's H brought to a Mo atom bonded to ten Mo, and its O to a Mo atom bonded to ten Mo", "bonds_to_break": ["O69–H79"], "pairs_that_the_search_drew_together": ["H79–Mo60", "O65–Mo64"]}, "outcome": "One saddle was found on the path. The product has a lower form, which a learned potential found and DFT relaxed, and the way to it wasn't calculated. The reaction energy is that form's.", "doubts": ["Some of these results are doubtful; see the notes after them."], "values": [{"quantity": "barrier, from the bound molecule to the highest saddle", "eV": {"r²SCAN+rVV10": 0.96, "optB88-vdW": 0.91, "rev-vdW-DF2": 0.87, "RPBE": 0.82}, "agreement": "The slab's 3 methods with dispersion span 0.09 eV, or 9% of r²SCAN+rVV10's value."}, {"quantity": "energy of the highest saddle, from the reactants apart", "eV": {"r²SCAN+rVV10": -2.69, "optB88-vdW": -2.29, "rev-vdW-DF2": -2.27, "RPBE": -0.23}, "agreement": "The slab's 3 methods with dispersion agree on the sign, and span 0.42 eV, or 16% of r²SCAN+rVV10's value. RPBE, without dispersion, has the same sign as r²SCAN+rVV10."}, {"quantity": "reaction energy with all the products on the surface, from the reactants apart", "eV": {"r²SCAN+rVV10": -5.06, "optB88-vdW": -4.53, "rev-vdW-DF2": -4.47, "RPBE": -2.29}, "agreement": "The slab's 3 methods with dispersion agree on the sign, and span 0.59 eV, or 12% of r²SCAN+rVV10's value. RPBE, without dispersion, has the same sign as r²SCAN+rVV10."}], "notes": ["In the potential, 1 of the 15 paths that were found reached the product with no saddle."], "states": [{"state": "the saddle", "is": "a saddle", "energy_eV": -2.69, "lengths_Å": {"O69–H79": 1.26, "H79–Mo60": 1.94, "O65–Mo64": 2.17}, "imaginary_wavenumber_per_cm": 1446, "bonded_neighbours_Å": {"Mo60": "H79 1.94, 10 Mo at 2.60 to 3.32", "Mo64": "O65 2.17, O69 2.32, 10 Mo at 2.70 to 3.29", "O65": "C66 1.40, Mo52 2.09, Mo64 2.17", "O69": "H79 1.26, C68 1.42, Mo64 2.32", "H79": "O69 1.26, Mo60 1.94"}, "bader_charges_e": {"Mo60": 0.0, "Mo64": 0.44, "O65": -1.14, "O69": -1.04, "H79": 0.14, "sum over the atoms from the gas": -1.88}, "work_function_eV": 5.1, "dipole_e_Å": -0.16, "other_bonds_since_the_reactants": "Mo49–C66, Mo49–C67, Mo52–O65, Mo61–C67 and Mo61–C68 formed"}, {"state": "the settled product", "bonded_neighbours_Å": {"Mo60": "H79 2.07, O69 2.19, 10 Mo at 2.65 to 3.23", "Mo64": "O69 2.12, O65 2.16, 10 Mo at 2.61 to 3.32", "O65": "C66 1.40, Mo52 2.08, Mo64 2.16", "O69": "C68 1.40, Mo64 2.12, Mo60 2.19", "H79": "Mo56 1.92, Mo55 2.02, Mo60 2.07"}, "bader_charges_e": {"Mo60": 0.37, "Mo64": 0.52, "O65": -1.13, "O69": -1.13, "H79": -0.49}, "work_function_eV": 4.98, "dipole_e_Å": -0.1}], "notes_on_the_results": {"doubts": ["Another proposed path, which might be lower, came to nothing in DFT. It reacted in another way first."]}}], "rates": {"about": "Rates are by transition-state theory, from each named method's energies on r²SCAN+rVV10's structures, with a value for each temperature. The spread is the range of the methods' logarithms. rev-vdW-DF2 and optB88-vdW are close kin, so their agreement shows little. Gases are ideal, with their translation, rigid rotation, symmetry number and spin. Calculated vibrations are r²SCAN+rVV10's harmonic ones, of the whole molecule and of the surface's light atoms that it engages. A small imaginary one counts as real, and any under 50 cm⁻¹ is raised to that. Estimated vibrations come from a rule of ours, which turns a gas's rigid motions into soft vibrations and is fitted to calculated ones, so their prefactors are only typical ones. On 919 calculated states, most of them outside that fit, it misses the free energy's thermal part by 12% on average (about 13-fold in a rate at 280 °C), and by far more with bulky ligands, so it's shifted to match a like calculated state where there is one. Every site is taken to cover 0.2 nm², to match the calculated one, to ignore its neighbours and to trap each molecule that strikes it while it's empty. Desorption follows from that by detailed balance. “At once” marks a constant over kT/h, about 10¹³ s⁻¹, where this theory fails and no spread is given. A reaction's rate is how fast an unreacted site is converted for good, if that were its only reaction. A product can fall back until its by-product leaves, or until a further step uses it up, which is assumed to take a second. Only the time that a site spends unreacted is counted, so a rate can exceed that step's. An H atom that splits off an arriving molecule on a metal is assumed not to return. The rate includes the wait for a molecule, so it can't exceed the collisions, and methods that all reach that limit may still differ on the barrier. Tunnelling, other conformers and a weakly bound molecule's free gliding are left out, so the spread isn't the whole error. These are single steps on an ideal face, and not rates of growth.", "celsius": [150, 250, 350, 450], "gas_pressure_Pa": 10, "log10_collisions_with_a_site_per_second": [4.2, 4.2, 4.2, 4.1], "the_whole_molecule": {"vibrations": "calculated", "entropy_of_adsorption_J_per_mol_K_at_250_C_and_1_bar": -220, "desorption": {"log10_prefactor_per_second_at_250_C": 19.5, "arrhenius_activation_energy_eV_at_250_C": {"r²SCAN+rVV10": 3.62, "rev-vdW-DF2": 3.12, "optB88-vdW": 3.17}, "log10_rate_constant_per_second": {"r²SCAN+rVV10": [-23.7, -15.4, -9.8, -5.8], "rev-vdW-DF2": [-17.7, -10.5, -5.7, -2.3], "optB88-vdW": [-18.3, -11.1, -6.2, -2.7], "spread": [6.0, 4.9, 4.1, 3.5]}}, "log10_share_of_sites_taken_if_it_did_not_react": {"r²SCAN+rVV10": [0.0, 0.0, 0.0, 0.0], "rev-vdW-DF2": [0.0, 0.0, 0.0, 0.0], "optB88-vdW": [0.0, 0.0, 0.0, 0.0], "spread": [0.0, 0.0, 0.0, 0.0]}}, "reactions": [{"equation": "Hhfac → C₅HF₆O₂* + H*, by C–H scission", "note": "By r²SCAN+rVV10 at 350 °C its H could return within a second, so its rate holds only if that H is carried off.", "vibrations": "calculated", "over_its_transition_state_from_the_bound_molecule": {"log10_prefactor_per_second_at_250_C": 13.5, "arrhenius_activation_energy_eV_at_250_C": {"r²SCAN+rVV10": 0.58, "rev-vdW-DF2": 0.5, "optB88-vdW": 0.58}, "log10_rate_constant_per_second": {"r²SCAN+rVV10": [6.6, 7.9, 8.8, 9.5], "rev-vdW-DF2": [7.5, 8.7, 9.5, 10.0], "optB88-vdW": [6.6, 7.9, 8.8, 9.5], "spread": [0.9, 0.8, 0.7, 0.5]}}, "log10_reverse_rate_constant_per_second": {"r²SCAN+rVV10": [1.7, 3.9, 5.3, 6.4], "rev-vdW-DF2": [2.4, 4.5, 5.8, 6.8], "optB88-vdW": [2.0, 4.1, 5.5, 6.6], "spread": [0.7, 0.6, 0.5, 0.4]}, "log10_chance_that_a_colliding_molecule_reacts_before_it_leaves": {"r²SCAN+rVV10": [0.0, 0.0, 0.0, 0.0], "rev-vdW-DF2": [0.0, 0.0, 0.0, 0.0], "optB88-vdW": [0.0, 0.0, 0.0, 0.0], "spread": [0.0, 0.0, 0.0, 0.0]}, "log10_rate_per_site_per_second_if_it_were_the_only_reaction": {"r²SCAN+rVV10": [4.2, 4.2, 4.2, 4.1], "rev-vdW-DF2": [4.2, 4.2, 4.2, 4.1], "optB88-vdW": [4.2, 4.2, 4.2, 4.1], "spread": [0.0, 0.0, 0.0, 0.0]}}, {"equation": "Hhfac → hfac* + H*, by O–H scission", "vibrations": "calculated and estimated", "over_its_transition_state_from_the_bound_molecule": {"log10_prefactor_per_second_at_250_C": 13.6, "log10_rate_constant_per_second": {"r²SCAN+rVV10": [3.9, 5.7, 7.0, 7.9], "rev-vdW-DF2": [5.0, 6.6, 7.7, 8.5], "optB88-vdW": [4.5, 6.3, 7.4, 8.3], "spread": [1.1, 0.9, 0.7, 0.6]}}, "log10_rate_per_site_per_second_if_it_were_the_only_reaction": {"r²SCAN+rVV10": [3.7, 4.2, 4.2, 4.1], "rev-vdW-DF2": [4.2, 4.2, 4.2, 4.1], "optB88-vdW": [4.1, 4.2, 4.2, 4.1], "spread": [0.5, 0.0, 0.0, 0.0]}}]}, "run_times": ["placing of the adsorbate's starts, by geometry alone: 3 s on 4 vCPUs (AMD EPYC).", "relaxations with a learned potential, and not DFT, 2 runs (79 atoms): 4 to 68 s each on one shared H100.", "anneals by molecular dynamics, and relaxations with a learned potential, and not DFT, 3 runs (79 atoms): 36 to 69 s each on one shared H100.", "search for poses with the learned potential PET-MAD-S 1.6.0 and D3 (79 atoms): 704 s on 16 vCPUs (AMD EPYC).", "r²SCAN+rVV10 relaxation, with the learned potential PET-MAD choosing the steps, 9 runs (64 to 79 atoms): 138 to 761 s each on 16 vCPUs (AMD EPYC).", "r²SCAN+rVV10 single point, with a search for lower electronic states, 10 runs (64 to 79 atoms): 794 to 1,138 s each on 16 vCPUs (AMD EPYC).", "r²SCAN+rVV10 relaxation of a molecule in the DFT code, with the learned potential PET-MAD choosing the steps (15 atoms): 28 s on 8 vCPUs (AMD EPYC).", "r²SCAN+rVV10 single point of a molecule in the DFT code, with a search for lower electronic states (15 atoms): 30 s on 8 vCPUs (AMD EPYC).", "search for the step's paths with the learned potential PET-MAD and D3(BJ), 2 runs (79 atoms): 1,039 to 1,882 s each on 16 vCPUs (AMD EPYC, Intel Xeon).", "r²SCAN+rVV10 search for saddles and their ends in the DFT code, with the learned potential PET-MAD choosing the steps, 2 runs (79 atoms): 3,453 to 8,555 s each on 16 vCPUs (AMD EPYC).", "rev-vdW-DF2 single point, with a search for lower electronic states, 4 runs (64 to 79 atoms): 448 to 583 s each on 16 vCPUs (AMD EPYC).", "optB88-vdW single point, with a search for lower electronic states, 4 runs (64 to 79 atoms): 475 to 761 s each on 16 vCPUs (AMD EPYC, Intel Xeon).", "RPBE single point, with a search for lower electronic states, 4 runs (64 to 79 atoms): 450 to 490 s each on 16 vCPUs (AMD EPYC, Intel Xeon).", "rev-vdW-DF2 single point of a molecule in the DFT code, with a search for lower electronic states (15 atoms): 26 s on 8 vCPUs (AMD EPYC).", "optB88-vdW single point of a molecule in the DFT code, with a search for lower electronic states (15 atoms): 75 s on 8 vCPUs (Intel Xeon).", "RPBE single point of a molecule in the DFT code, with a search for lower electronic states (15 atoms): 11 s on 8 vCPUs (AMD EPYC).", "rev-vdW-DF2 single points on 3 structures in the DFT code, with a search for lower electronic states, 2 runs (79 atoms): 1,201 to 1,395 s each on 16 vCPUs (AMD EPYC).", "optB88-vdW single points on 3 structures in the DFT code, with a search for lower electronic states, 2 runs (79 atoms): 1,719 to 1,769 s each on 16 vCPUs (AMD EPYC, Intel Xeon).", "RPBE single points on 3 structures in the DFT code, with a search for lower electronic states, 2 runs (79 atoms): 1,432 to 1,467 s each on 16 vCPUs (AMD EPYC).", "r²SCAN+rVV10 force constants by finite differences in the DFT code, 8 runs (79 atoms): 2,959 to 4,760 s each on 16 vCPUs (AMD EPYC).", "r²SCAN+rVV10 force constants by finite differences in the DFT code (15 atoms): 418 s on 8 vCPUs (AMD EPYC)."]}